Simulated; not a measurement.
{"material": "amorphous Sc₀.₈Si₀.₂O₁.₆ on Si", "family": "amorphous insulators on silicon, germanium and other cubic channels", "design": {"channel": "Si", "host": "Sc", "guest": "Si", "share": 0.2, "nitrogen": 0}, "what": "one cell of amorphous Sc₀.₈Si₀.₂O₁.₆", "formula": "Sc32O64Si8", "method": "Quenched from the melt with the learned potential PET-MAD, which also gave the vibrations, and relaxed with its cell in r²SCAN (our DFT code). The gap with vibrations is from one snapshot, so its difference from the gap at rest is noisy. A gap is at Γ. It passes over one filled level for every 20 anions, and up to as many empty ones that are spread over fewer than ten atoms. Our DFT code is version 0.2.0, and VASP is version 6.6.1, in our patched build r10. PET-MAD gives forces in two ways, as the gradient of its energy and by a quicker direct prediction, which needn't agree with it. This cell was quenched with the gradient, and the glasses in the method's own check against measurements with the direct forces. The optical permittivity is from r²SCAN in VASP.", "check_against_measurements": {"summary": "This method failed its check, against internal photoemission from one group on 12 channels and photoemission from seven groups on silicon. Between channels, a change in the insulator's conduction edge over the channel's valence edge was 0.68 eV off (root mean square), where 0.5 was allowed and predicting no change gives 0.70. A change of insulator was 0.69 eV off for electrons, against 0.64, and 0.87 for holes, against 0.92. Without silica, both were about twice as far off as predicting no change. Against internal photoemission, the conduction edges of insulators other than silica lay 0.5 eV too low on silicon, on average, and 0.5 eV too high on germanium. Barriers for holes were 0.7 eV too high on average, and Al₂O₃'s and HfO₂'s on silicon 0.9 to 2.3 eV too high. Nine of the alloy channels weren't compared, SiGe among them. The channel's gap, which the barrier for electrons subtracts, is unchecked, as are the density, the permittivity and the bonds.", "properties": {}}, "caveats": ["By our own rule, a cell is partly crystallised if its cations' strongest Bragg peak is over half a perfect crystal's. Glassy ones have 0.15 to 0.4 of it, and some lie between.", "The hybrid's gaps of these glasses can miss those of real films by about 2 eV either way. Silica's is 9.9 eV against a measured 8.9 (Afanas'ev and Stesmans, 2000)."], "quench_ps": 14.7, "partly_crystallised": false, "density_g_cm3": 3.535, "optical_permittivity_zz": 3.837, "gap_ev": {"r2scan": 4.508, "hse06": 5.791, "dielectric_dependent_pbe0": 6.674, "dielectric_dependent_pbe0_with_vibrations": 6.433}, "cations": {"Sc": {"anions_around": 6.031, "median_bond_angstrom": 2.102}, "Si": {"anions_around": 4.0, "median_bond_angstrom": 1.63}}, "largest_force_left_ev_angstrom": 0.034, "structure_from_learned_potential": {"lattice_angstrom": [[10.82, 0.0, 0.0], [0.0, 10.82, 0.0], [0.0, 0.0, 10.82]], "sites_fractional": [["O", 0.1574, 0.8608, 0.2178], ["O", 0.1646, 0.4841, 0.8798], ["O", 0.6442, 0.451, 0.4532], ["O", 0.2557, 0.1243, 0.3412], ["O", 0.0248, 0.6819, 0.7268], ["O", 0.4098, 0.9606, 0.2423], ["Si", 0.6472, 0.7907, 0.6218], ["Si", 0.0331, 0.8411, 0.1364], ["Sc", 0.8811, 0.7419, 0.8408], ["O", 0.2703, 0.9531, 0.9817], ["Sc", 0.008, 0.2469, 0.5733], ["O", 0.5137, 0.7874, 0.6884], ["O", 0.6569, 0.9672, 0.8917], ["Sc", 0.1524, 0.3995, 0.0663], ["Sc", 0.9919, 0.489, 0.7801], ["O", 0.302, 0.915, 0.4619], ["Sc", 0.6041, 0.6276, 0.058], ["Si", 0.4891, 0.1573, 0.7532], ["O", 0.5134, 0.5463, 0.9098], ["O", 0.8899, 0.606, 0.4528], ["Sc", 0.7276, 0.3089, 0.348], ["Sc", 0.8474, 0.0391, 0.2162], ["Sc", 0.9794, 0.4575, 0.3512], ["O", 0.6873, 0.9762, 0.1192], ["O", 0.1725, 0.9491, 0.7514], ["O", 0.7538, 0.7586, 0.9927], ["Sc", 0.2251, 0.4369, 0.5049], ["O", 0.9704, 0.9718, 0.0942], ["O", 0.4899, 0.5477, 0.1753], ["O", 0.6192, 0.297, 0.9841], ["Sc", 0.7495, 0.5407, 0.5861], ["O", 0.395, 0.504, 0.424], ["O", 0.6494, 0.1319, 0.414], ["O", 0.8349, 0.4291, 0.2276], ["Si", 0.1324, 0.195, 0.2901], ["O", 0.2918, 0.4169, 0.1891], ["Sc", 0.5894, 0.12, 0.0148], ["O", 0.7817, 0.9334, 0.3674], ["O", 0.9731, 0.345, 0.9951], ["Sc", 0.0189, 0.9561, 0.6386], ["O", 0.9238, 0.9229, 0.8079], ["O", 0.3104, 0.7371, 0.8258], ["O", 0.4206, 0.2434, 0.4755], ["Sc", 0.1339, 0.9531, 0.3848], ["Sc", 0.2702, 0.3612, 0.7794], ["Sc", 0.1725, 0.6631, 0.9223], ["Sc", 0.2864, 0.1449, 0.0211], ["O", 0.6357, 0.1677, 0.7384], ["O", 0.5405, 0.9192, 0.4322], ["O", 0.7375, 0.5013, 0.0081], ["Sc", 0.3458, 0.837, 0.1119], ["O", 0.0594, 0.471, 0.5953], ["Sc", 0.0477, 0.6589, 0.542], ["Sc", 0.5513, 0.5878, 0.3462], ["O", 0.0616, 0.7945, 0.9954], ["O", 0.8775, 0.3311, 0.4605], ["O", 0.025, 0.8403, 0.4901], ["O", 0.4475, 0.3008, 0.7359], ["O", 0.0177, 0.0957, 0.3049], ["O", 0.3103, 0.3165, 0.9635], ["O", 0.2676, 0.6697, 0.0853], ["O", 0.5549, 0.3163, 0.2593], ["Sc", 0.3468, 0.9187, 0.7974], ["Sc", 0.4412, 0.6228, 0.7549], ["O", 0.0526, 0.5164, 0.176], ["O", 0.4413, 0.1683, 0.1212], ["O", 0.1525, 0.2219, 0.1447], ["Si", 0.9829, 0.2338, 0.8935], ["O", 0.1519, 0.5798, 0.402], ["Sc", 0.6456, 0.4311, 0.8414], ["Si", 0.4122, 0.8777, 0.3674], ["O", 0.9013, 0.1036, 0.6378], ["Si", 0.661, 0.8756, 0.0102], ["O", 0.4429, 0.0999, 0.8879], ["O", 0.1102, 0.0766, 0.5322], ["O", 0.4135, 0.0571, 0.6681], ["O", 0.4088, 0.7357, 0.3165], ["Sc", 0.7955, 0.3284, 0.067], ["O", 0.3296, 0.498, 0.6617], ["O", 0.7551, 0.7214, 0.7009], ["Sc", 0.4681, 0.1642, 0.3134], ["O", 0.9551, 0.5987, 0.9361], ["Sc", 0.7789, 0.0571, 0.7662], ["O", 0.5827, 0.5142, 0.677], ["O", 0.8085, 0.4647, 0.7448], ["O", 0.1115, 0.3166, 0.3799], ["O", 0.6998, 0.6587, 0.2359], ["O", 0.2118, 0.2768, 0.6202], ["Sc", 0.4862, 0.4005, 0.5554], ["Sc", 0.4541, 0.3721, 0.108], ["Sc", 0.8061, 0.7433, 0.3532], ["Sc", 0.0782, 0.9658, 0.9135], ["O", 0.6983, 0.9366, 0.5966], ["Sc", 0.2827, 0.5832, 0.2575], ["O", 0.6577, 0.7089, 0.491], ["O", 0.525, 0.8091, 0.0349], ["O", 0.0103, 0.2983, 0.7616], ["O", 0.9332, 0.7548, 0.208], ["Si", 0.6707, 0.9902, 0.453], ["Sc", 0.8871, 0.5863, 0.1072], ["O", 0.7726, 0.1968, 0.1903], ["Sc", 0.291, 0.1255, 0.5414], ["O", 0.8487, 0.1688, 0.9084], ["O", 0.1049, 0.1487, 0.9179]]}, "structure_after_r2scan": {"lattice_angstrom": [[10.633, -0.108, 0.028], [-0.108, 11.137, -0.104], [0.028, -0.104, 10.662]], "sites_fractional": [["O", 0.1559, 0.8734, 0.2064], ["O", 0.1651, 0.4804, 0.8837], ["O", 0.6512, 0.4542, 0.4551], ["O", 0.2575, 0.1232, 0.3414], ["O", 0.0271, 0.6756, 0.7287], ["O", 0.4093, 0.9521, 0.2422], ["Si", 0.6488, 0.7927, 0.6223], ["Si", 0.0285, 0.8445, 0.1277], ["Sc", 0.8866, 0.7418, 0.8456], ["O", 0.2725, 0.9591, 0.9716], ["Sc", 0.0044, 0.2394, 0.5728], ["O", 0.5117, 0.79, 0.6878], ["O", 0.6472, 0.9661, 0.8891], ["Sc", 0.1518, 0.3943, 0.0688], ["Sc", 0.9915, 0.4871, 0.7798], ["O", 0.297, 0.91, 0.4608], ["Sc", 0.6043, 0.6327, 0.0609], ["Si", 0.4935, 0.162, 0.7528], ["O", 0.5094, 0.5523, 0.9112], ["O", 0.8931, 0.6054, 0.4529], ["Sc", 0.7268, 0.3074, 0.3497], ["Sc", 0.8412, 0.0446, 0.2149], ["Sc", 0.9806, 0.4528, 0.3596], ["O", 0.6817, 0.9764, 0.1187], ["O", 0.1706, 0.9443, 0.7419], ["O", 0.7498, 0.7654, 0.9893], ["Sc", 0.2267, 0.4373, 0.5067], ["O", 0.9608, 0.9685, 0.091], ["O", 0.4929, 0.5457, 0.1803], ["O", 0.6162, 0.3027, 0.9839], ["Sc", 0.7506, 0.5505, 0.591], ["O", 0.4005, 0.5024, 0.4278], ["O", 0.656, 0.1239, 0.4104], ["O", 0.8306, 0.4239, 0.2339], ["Si", 0.1343, 0.1937, 0.2898], ["O", 0.2913, 0.4195, 0.1917], ["Sc", 0.5997, 0.125, 0.0183], ["O", 0.7856, 0.9312, 0.3639], ["O", 0.9708, 0.3395, 0.9965], ["Sc", 0.013, 0.9538, 0.6314], ["O", 0.921, 0.9195, 0.8024], ["O", 0.3059, 0.7383, 0.8263], ["O", 0.4253, 0.2424, 0.4793], ["Sc", 0.1343, 0.9552, 0.3796], ["Sc", 0.2763, 0.3625, 0.7839], ["Sc", 0.1675, 0.658, 0.9257], ["Sc", 0.2918, 0.1463, 0.015], ["O", 0.6412, 0.1639, 0.7294], ["O", 0.5405, 0.918, 0.4364], ["O", 0.7353, 0.5053, 0.0121], ["Sc", 0.3383, 0.8429, 0.1042], ["O", 0.0567, 0.4734, 0.5915], ["Sc", 0.0544, 0.6596, 0.5412], ["Sc", 0.5584, 0.59, 0.352], ["O", 0.0607, 0.801, 0.9837], ["O", 0.879, 0.3233, 0.4612], ["O", 0.019, 0.8357, 0.4815], ["O", 0.4581, 0.304, 0.7378], ["O", 0.015, 0.0986, 0.3035], ["O", 0.3136, 0.3167, 0.9663], ["O", 0.2628, 0.6747, 0.0901], ["O", 0.5519, 0.3133, 0.2678], ["Sc", 0.346, 0.9137, 0.788], ["Sc", 0.4396, 0.6267, 0.7557], ["O", 0.051, 0.5092, 0.181], ["O", 0.4432, 0.1658, 0.1245], ["O", 0.1567, 0.22, 0.1433], ["Si", 0.9771, 0.231, 0.8909], ["O", 0.1581, 0.5771, 0.4039], ["Sc", 0.6387, 0.4372, 0.8442], ["Si", 0.4121, 0.8728, 0.3684], ["O", 0.9001, 0.0988, 0.636], ["Si", 0.6542, 0.8772, 0.0073], ["O", 0.4502, 0.1126, 0.8908], ["O", 0.1086, 0.0743, 0.5298], ["O", 0.4097, 0.0636, 0.6701], ["O", 0.4137, 0.7321, 0.3254], ["Sc", 0.7907, 0.3339, 0.0682], ["O", 0.3306, 0.4948, 0.666], ["O", 0.7554, 0.7251, 0.7028], ["Sc", 0.4686, 0.1583, 0.3158], ["O", 0.9601, 0.5998, 0.9431], ["Sc", 0.7754, 0.0509, 0.7655], ["O", 0.581, 0.5218, 0.6775], ["O", 0.8051, 0.4736, 0.7489], ["O", 0.1154, 0.3135, 0.3806], ["O", 0.711, 0.6563, 0.2377], ["O", 0.2089, 0.2786, 0.6243], ["Sc", 0.4911, 0.4015, 0.5544], ["Sc", 0.4565, 0.3695, 0.1163], ["Sc", 0.8193, 0.7467, 0.3576], ["Sc", 0.0777, 0.9696, 0.9063], ["O", 0.704, 0.9336, 0.5967], ["Sc", 0.2893, 0.5844, 0.2567], ["O", 0.6605, 0.7116, 0.4901], ["O", 0.5196, 0.806, 0.034], ["O", 0.9953, 0.2997, 0.7597], ["O", 0.9398, 0.751, 0.2028], ["Si", 0.6742, 0.9871, 0.4522], ["Sc", 0.8881, 0.5818, 0.1168], ["O", 0.7604, 0.1956, 0.1786], ["Sc", 0.2887, 0.1317, 0.5456], ["O", 0.8433, 0.1613, 0.9108], ["O", 0.102, 0.1498, 0.9077]]}, "run_times": ["r²SCAN and HSE06 on the channel's crystal in our DFT code (8 atoms): 26 s on 16 vCPUs (Intel Xeon).", "melt and quench of the insulator on the channel with PET-MAD, 10 runs (221 atoms): 1,011 to 1,446 s each on 16 vCPUs (AMD EPYC).", "r²SCAN relaxation of the stack in our DFT code, 10 runs (221 atoms): 116 to 209 s each on 16 vCPUs (Intel Xeon).", "melt, quench and vibrations of the glass with PET-MAD, on its energy's gradient, 6 runs (104 atoms): 3,682 to 3,884 s each on 4 vCPUs (AMD EPYC).", "r²SCAN relaxation of the glass in our DFT code, 6 runs (104 atoms): 75 to 709 s each on 16 vCPUs (AMD EPYC, Intel Xeon).", "levels of the glass in our DFT code, once with HSE06 and twice with dielectric-dependent PBE0, 6 runs (104 atoms): 273 to 577 s each on 16 vCPUs (AMD EPYC, Intel Xeon)."]}